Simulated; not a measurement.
{"subject": "2H-WSe₂ with Sb on 6.25% of the Se sites (2.0×10²¹ cm⁻³)", "series": ["Dopants on 6.25% of the Se sites of 2H-WSe₂ (2.0×10²¹ cm⁻³)", "Sb on Se in 2H-WSe₂"], "host": {"name": "2H-WSe₂", "space_group": "P6_3/mmc", "conventional_vectors_ang": {"a": [3.3, 0.0, 0.0], "b": [-1.65, 2.858, 0.0], "c": [0.0, 0.0, 13.151]}, "about": "Its lattice was relaxed beforehand in our DFT code, with r²SCAN+rVV10. It's the bulk layered crystal, and not a monolayer. Where the cell has several layers, only one holds a dopant.", "conduction_edge_at": "0.54 of the way from Γ to K", "valence_edge_at": "Γ"}, "cell": {"about": "One neutral dopant in a periodic cell with the undoped lattice, so the dopants form an ordered array, all of them substitutional, with no pairs, clusters or compensating defects. It doesn't show whether so much can be dissolved, or how much of it would be active in a real sample. In particular, one neutral dopant can't form a negative DX centre by taking another's electron.", "formula": "W8Se15Sb", "nearest_dopants_apart_ang": 6.6, "vectors_ang": [[6.6, 0.0, 0.0], [3.3, 5.716, 0.0], [0.0, 0.0, 13.151]]}, "structure": {"method": "r²SCAN+rVV10 in VASP 6.6.1 (our patched build), on a k-mesh of 4×4×4, shifted off Γ, with our own optimiser. PBEsol first relaxed 6 starts with no symmetry in a cell of 72 atoms: the dopant on its site, with its neighbours moved out or in, with a bond broken in either of two ways, and shaken. r²SCAN+rVV10 then relaxed the lowest few there, each with the symmetry that it nearly had, and the best once more with no symmetry and a bond stretched. The lowest, and up to three others that might be lower at this concentration, were then relaxed in this cell. A form with less symmetry is taken only if it's lower by about 0.03 eV. In r²SCAN+rVV10, a dopant whose valence differs from the replaced atom's began with a moment, and unless one is given lost it, or was lower without it. A hybrid's own relaxation, which wasn't run, might trap a carrier that this leaves free.", "site": "Se site, beside 3 W", "point_group": "3m", "keeps_the_site's_symmetry": true, "dopant's_move_ang": 0.28, "bonds_ang": ["W 2.754", "W 2.754", "W 2.754"], "the_replaced_atom's_bonds_ang": ["W 2.533", "W 2.533", "W 2.533"], "atoms_near_the_dopant_ang": ["Sb 0.000 0.000 0.000", "W -1.629 -0.940 2.012", "W 0.000 1.880 2.012", "W 1.628 -0.940 2.012"]}, "lattice_strain": {"method": "r²SCAN+rVV10 in VASP 6.6.1 (our patched build): the doped cell's stress, less the undoped cell's and corrected for the plane waves' cutoff and the forces left on its atoms, over the host's stiffness. This is the strain that would free the cell, to first order, averaged over the dopant's orientations. It includes the free carriers' own effect. The bands below are at the undoped lattice, and the gap's further change is the undoped host's under this strain, in r²SCAN+rVV10.", "known_error": "Against measured lattices, for 17 dopants in Si, Ge, diamond, GaAs, GaSb and two oxides, the median error in the strain over the dopants' density was 0.25 Å³, or 9%, with every sign right, which passed our check. In those oxides, Nb's in SrTiO₃ was 1% too large, and Sn's in In₂O₃ 37% too small. It has no layered host. ", "mean_linear_strain_percent": 0.466, "by_axis_percent": {"across c": 0.27, "along c": 0.86}, "linear_strain_over_the_dopants'_density_ang3": 2.31, "gap's_further_change_eV": 0.039}, "bands": {"method": "Each method is a self-consistent run in VASP 6.6.1 (our patched build) on the structure above, with a Gaussian smearing of 0.08 eV and no spin–orbit coupling. Our own script unfolds its orbitals by projecting them on the host's Bloch states. A doped cell's band edge is where most of the weight of the host's edge state has gone, so the dopant's own states may lie in the gap beyond it. Where the dopant splits degenerate states, an edge or valley is the mean of those that fold onto one k-point of the cell. Changes are from the same cell with no dopant, and an edge's own shift is against the mean potential at the cores of the host's atoms beyond the dopant's neighbours. A share on an atom is that of the weight within all the atoms' spheres. Carriers count as free where over half of their orbital (or 35%, if that gives a whole number of them) lies on the host's few states nearest the edge, or nearly all on its nearest dozen, and the edge itself holds some. Two filled orbitals that share one such state evenly count as one. The plane waves reach 330 eV, with the PAW files Sb_GW, Se_GW and W_sv. The undoped host's Fermi surface for that many carriers comes from fine k-meshes of its primitive cell, in the same method, at 0 K, and gives the rigid bands' values. The unfolded band's shift and slope at 4 pairs of k-points then give the values with the dopant, and those with the same carriers in a uniform background in its place. Those points lie away from the array's Bragg planes, on HSE06's surface for the nearest of 0.5, 1, 2 or 3 carriers in the cell. An ordered array also slows an orbital just by mixing in the host's states that it folds nearby, as a random alloy wouldn't. So the slope is divided by that which the same mixture of up to 14 of the nearest would have in the rigid bands. The Fermi level and the edges keep the array's repulsion between those states, except among nearly level ones, whose mean is taken. The optical mass is ne²/ε₀ωp², with ωp unscreened, so a measured plasma edge lies lower by about √ε∞. It has no enhancement by phonons. None of these functionals has the carriers' dynamical screening, which narrows a real doped crystal's gap, and only the hybrid has part of their exchange.", "known_error": "The masses missed our check against measured plasma energies: for 10 pairs of host and dopant, HSE06's median error was 32%, and the meta-GGAs' 19 to 34%. In HSE06, Mo in In₂O₃ got no mass, and counts as a miss. P in Ge was within 1%, Sn in In₂O₃ about 10% too light, C in GaAs 45% too heavy, and Nb in SrTiO₃ 65% too light. Two labs' masses for Al in ZnO themselves differ by a factor of 1.8. The rise of the absorption edge, or of the Fermi level over the valence edge, missed our check: for 10 donors in oxides and GaN, HSE06's was always above the measured one, by a median of 0.24 eV, or 82%, and the meta-GGAs' by 0.23 to 0.29 eV. It had the right order in 39 of the 41 pairs of one lab's samples that differ by over 0.05 eV. The gap's narrowing by carriers missed our check: for Si in β-Ga₂O₃ and Zn in GaAs, HSE06 gave only about 12% of that inferred from measurements, and the meta-GGAs about 5%. In our tests on F in ZnO and Al in Si, a cutoff of 620 eV with finer grids moved the meta-GGAs' change of gap, Fermi level and mass by at most 1%. For Al in 54 atoms of Si, a finer k-mesh moved HSE06's by 3%, 1% and under 1%. The array's shape matters. For 147 dopants in two shapes of cell, scaled to one concentration, r²SCAN's change of gap differed by a median of 0.012 eV (28% of it), and for one in ten by over 0.04 eV, or more than its own size. Between two shapes of cell, for 120 donors and acceptors in r²SCAN, the dopant's effect on the Fermi level differed by a median of 0.006 eV (2% of its depth), and for one in ten by over 0.04 eV (9%). Its effect on the mass differed by under 4% of the mass for nine in ten. ", "HSE06, a screened hybrid": {"k_mesh": "3×3×3, through Γ", "spin": "It was started with a moment, and the array's moments are all parallel. An edge's level is the two spins' mean.", "outcome": "Each dopant gives 1 free hole to the host's valence band, or 2.0×10²¹ cm⁻³.", "moment_bohr_magnetons": {"in_the_dopant's_sphere": 0.07, "in_its_neighbours'": 0.12}, "undoped_gap_eV": 1.496, "gap_change_eV": -0.156, "conduction_edge": {"shift_eV": 0.026, "weight_kept_percent": 96, "on_the_dopant_percent": 3.5, "split_in_the_minority_spin_between": [{"shift_eV": 0.018, "weight_percent": 82}, {"shift_eV": 0.162, "weight_percent": 8}], "minority_spin_over_majority_eV": 0.02}, "valence_edge": {"shift_eV": 0.183, "weight_kept_percent": 95, "on_the_dopant_percent": 5.8, "minority_spin_over_majority_eV": 0.018}, "next_valleys": [{"band": "conduction", "at": "0.25 of the way from K to H", "from_the_edge_when_undoped_eV": 0.259, "change_eV": 0.061}, {"band": "valence", "at": "K", "from_the_edge_when_undoped_eV": 0.192, "change_eV": null}], "free_holes": {"undoped_in_a_uniform_background": {"gap_change_eV": -0.036, "fermi_level_below_the_valence_edge_eV": 0.478, "optical_mass_in_electron_masses": 0.791, "unscreened_plasma_energy_eV": 1.87}, "undoped_with_rigid_bands": {"fermi_level_below_the_valence_edge_eV": 0.462, "optical_mass_in_electron_masses": 0.831, "optical_mass_by_axis": {"across c": 0.685, "along c": 1.45}, "unscreened_plasma_energy_eV": 1.83, "states_at_the_fermi_level_per_eV_cm3": 1.1e+22}}, "notes": ["We couldn't follow the unfolded band at the sampled k-points, where the dopant mixes strongly with it or another band crosses it, so it's given no Fermi level or mass."]}, "r²SCAN, a meta-GGA": {"k_mesh": "6×6×6, shifted off Γ", "spin": "It was started with a moment, and the array's moments are all parallel. An edge's level is the two spins' mean.", "outcome": "Each dopant gives 1 free hole to the host's valence band, or 2.0×10²¹ cm⁻³.", "moment_bohr_magnetons": {"cell": 0.64, "in_the_dopant's_sphere": 0.1, "in_its_neighbours'": 0.21}, "undoped_gap_eV": 1.136, "gap_change_eV": -0.095, "conduction_edge": {"shift_eV": 0.029, "weight_kept_percent": 96, "on_the_dopant_percent": 3.1, "split_in_the_minority_spin_between": [{"shift_eV": 0.028, "weight_percent": 83}, {"shift_eV": 0.157, "weight_percent": 8}], "minority_spin_over_majority_eV": 0.029}, "valence_edge": {"shift_eV": 0.124, "weight_kept_percent": 95, "on_the_dopant_percent": 5.3, "minority_spin_over_majority_eV": 0.032}, "next_valleys": [{"band": "conduction", "at": "0.25 of the way from K to H", "from_the_edge_when_undoped_eV": 0.255, "change_eV": 0.051}, {"band": "valence", "at": "K", "from_the_edge_when_undoped_eV": 0.225, "change_eV": null}], "free_holes": {"undoped_in_a_uniform_background": {"gap_change_eV": 0.015, "fermi_level_below_the_valence_edge_eV": 0.461, "optical_mass_in_electron_masses": 0.904, "unscreened_plasma_energy_eV": 1.75}, "undoped_with_rigid_bands": {"fermi_level_below_the_valence_edge_eV": 0.456, "optical_mass_in_electron_masses": 0.897, "optical_mass_by_axis": {"across c": 0.758, "along c": 1.41}, "unscreened_plasma_energy_eV": 1.76, "states_at_the_fermi_level_per_eV_cm3": 1.2e+22}, "rigid_bands'_change_with_spin_orbit_coupling": {"fermi_level's_depth_eV": -0.028, "optical_mass_percent": 9}}, "notes": ["We couldn't follow the unfolded band at the sampled k-points, where the dopant mixes strongly with it or another band crosses it, so it's given no Fermi level or mass."]}, "TASK, a meta-GGA made for band gaps": {"k_mesh": "6×6×6, shifted off Γ", "spin": "It was started with a moment, and the array's moments are all parallel. An edge's level is the two spins' mean.", "outcome": "Each dopant gives 1 free hole to the host's valence band, or 2.0×10²¹ cm⁻³.", "moment_bohr_magnetons": {"cell": 0.77, "in_the_dopant's_sphere": 0.11, "in_its_neighbours'": 0.28}, "undoped_gap_eV": 1.395, "gap_change_eV": -0.116, "conduction_edge": {"shift_eV": 0.021, "weight_kept_percent": 95, "on_the_dopant_percent": 2.8, "split_in_the_minority_spin_between": [{"shift_eV": 0.031, "weight_percent": 79}, {"shift_eV": 0.095, "weight_percent": 9}], "minority_spin_over_majority_eV": 0.052}, "valence_edge": {"shift_eV": 0.137, "weight_kept_percent": 96, "on_the_dopant_percent": 5.0, "minority_spin_over_majority_eV": 0.06}, "next_valleys": [{"band": "conduction", "at": "0.25 of the way from K to H", "from_the_edge_when_undoped_eV": 0.096, "change_eV": 0.069}, {"band": "valence", "at": "K", "from_the_edge_when_undoped_eV": 0.222, "change_eV": null}], "free_holes": {"undoped_in_a_uniform_background": {"gap_change_eV": 0.008, "fermi_level_below_the_valence_edge_eV": 0.468, "optical_mass_in_electron_masses": 0.865, "unscreened_plasma_energy_eV": 1.79}, "undoped_with_rigid_bands": {"fermi_level_below_the_valence_edge_eV": 0.46, "optical_mass_in_electron_masses": 0.86, "optical_mass_by_axis": {"across c": 0.705, "along c": 1.53}, "unscreened_plasma_energy_eV": 1.8, "states_at_the_fermi_level_per_eV_cm3": 1.1e+22}}, "notes": ["We couldn't follow the unfolded band at the sampled k-points, where the dopant mixes strongly with it or another band crosses it, so it's given no Fermi level or mass."]}, "LAK, a meta-GGA made for gaps and bonding": {"k_mesh": "6×6×6, shifted off Γ", "spin": "It was started with a moment, and the array's moments are all parallel. An edge's level is the two spins' mean.", "outcome": "Each dopant gives 1 free hole to the host's valence band, or 2.0×10²¹ cm⁻³.", "moment_bohr_magnetons": {"cell": 0.8, "in_the_dopant's_sphere": 0.11, "in_its_neighbours'": 0.25}, "undoped_gap_eV": 1.201, "gap_change_eV": -0.1, "conduction_edge": {"shift_eV": 0.033, "weight_kept_percent": 96, "on_the_dopant_percent": 3.0, "split_in_the_minority_spin_between": [{"shift_eV": 0.042, "weight_percent": 82}, {"shift_eV": 0.179, "weight_percent": 8}], "minority_spin_over_majority_eV": 0.05}, "valence_edge": {"shift_eV": 0.133, "weight_kept_percent": 95, "on_the_dopant_percent": 5.9, "minority_spin_over_majority_eV": 0.044}, "next_valleys": [{"band": "conduction", "at": "0.25 of the way from K to H", "from_the_edge_when_undoped_eV": 0.263, "change_eV": 0.045}, {"band": "valence", "at": "K", "from_the_edge_when_undoped_eV": 0.223, "change_eV": null}], "free_holes": {"undoped_in_a_uniform_background": {"gap_change_eV": 0.001, "fermi_level_below_the_valence_edge_eV": 0.478, "optical_mass_in_electron_masses": 0.877, "unscreened_plasma_energy_eV": 1.78}, "undoped_with_rigid_bands": {"fermi_level_below_the_valence_edge_eV": 0.466, "optical_mass_in_electron_masses": 0.872, "optical_mass_by_axis": {"across c": 0.735, "along c": 1.39}, "unscreened_plasma_energy_eV": 1.79, "states_at_the_fermi_level_per_eV_cm3": 1.1e+22}}, "notes": ["We couldn't follow the unfolded band at the sampled k-points, where the dopant mixes strongly with it or another band crosses it, so it's given no Fermi level or mass."]}}, "run_times": ["PBEsol relaxation of a doped cell in VASP, 6 runs (72 atoms): 384 to 1,155 s each on 8 vCPUs (AMD EPYC, Intel Xeon).", "r²SCAN+rVV10 relaxation of a doped cell in VASP, 2 runs (72 atoms): 1,651 to 4,915 s each on 32 vCPUs (AMD EPYC).", "r²SCAN+rVV10 relaxation of a doped cell in VASP (24 atoms): 474 s on 8 vCPUs (Intel Xeon).", "r²SCAN bands of the doped cell in VASP (24 atoms): 366 s on 16 vCPUs (Intel Xeon).", "r²SCAN+rVV10 relaxation of a doped cell in VASP (24 atoms): 393 s on 16 vCPUs (AMD EPYC).", "r²SCAN+rVV10 stress of the doped cell in VASP (24 atoms): 1,347 s on 16 vCPUs (AMD EPYC).", "r²SCAN+rVV10 stress of the undoped cell in VASP (24 atoms): 367 s on 16 vCPUs (Intel Xeon).", "r²SCAN bands of the doped cell in VASP (24 atoms): 557 s on 32 vCPUs (AMD EPYC).", "r²SCAN bands of the undoped cell in VASP (24 atoms): 272 s on 16 vCPUs (AMD EPYC).", "r²SCAN bands of the undoped cell with carriers in a uniform background in VASP (24 atoms): 308 s on 16 vCPUs (AMD EPYC).", "TASK bands of the doped cell in VASP (24 atoms): 381 s on 32 vCPUs (AMD EPYC).", "TASK bands of the undoped cell in VASP (24 atoms): 290 s on 16 vCPUs (Intel Xeon).", "TASK bands of the undoped cell with carriers in a uniform background in VASP (24 atoms): 294 s on 16 vCPUs (Intel Xeon).", "LAK bands of the doped cell in VASP (24 atoms): 460 s on 32 vCPUs (Intel Xeon).", "LAK bands of the undoped cell in VASP (24 atoms): 237 s on 16 vCPUs (Intel Xeon).", "LAK bands of the undoped cell with carriers in a uniform background in VASP (24 atoms): 289 s on 16 vCPUs (AMD EPYC).", "HSE06 bands of the doped cell in VASP (24 atoms): 5,629 s on 32 vCPUs (Intel Xeon).", "HSE06 bands of the undoped cell in VASP (24 atoms): 2,106 s on 32 vCPUs (Intel Xeon).", "HSE06 bands of the undoped cell with carriers in a uniform background in VASP (24 atoms): 2,624 s on 32 vCPUs (AMD EPYC)."]}